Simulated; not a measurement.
{"formula": "BaNiO3", "space_group": "P6_3/mmc", "property": "core-level binding energy in X-ray photoemission", "of": {"line": "Ni 2p3/2"}, "method": {"name": "HSE06 without the valence electrons' spin–orbit coupling, with a core electron taken out of one atom in a supercell of 60 atoms, and the valence electrons relaxed (ΔSCF)", "program": "dft", "known_error": "In our tests without moments, this calculation in HSE06 put 15 measured lines of elements past Ti too low by 0.4 to 2.8 eV, so only differences between one element's crystals should be set against measurements."}, "notes": ["The hole leaves the supercell charged. The DFT code adds 0.41 eV for its periodic images, with the electrons' permittivity of 4.4 to 7.8 that it gives in r²SCAN.", "Counted from the valence band's top, an energy tells as much of that top as of the atom's charge, and a spectrum that is counted from the Fermi level would lie higher.", "The energies are the calculation's own, with no measured line to set their scale. In the supercell, the DFT code's search for a lower state of the electrons was off. Satellites, vibrations and surfaces are left out.", "The remaining notes are on the crystal's structure and ground state.", "In a compound of low-spin Fe, Co or Ni without moments, the gap in r²SCAN+U can be too wide as well as too narrow."], "structure": {"cell": {"a": 5.65, "c": 4.779}, "sites": [["Ba", "2c", "1/3", "2/3", 0.25], ["Ni", "2a", 0, 0, 0], ["O", "6h", 0.8531, 0.7062, 0.25]], "relaxed_in": "r²SCAN+U (U = 2.4 eV on Ni)", "starting_structure": "a calculated one from the Materials Project"}, "values": {"binding_energy_from_the_valence_band_top_eV": 852.87, "counted_from": "the valence band's top"}, "ground_state": {"method": "r²SCAN+U", "program": "dft", "energy_above_hull_meV_per_atom": 0, "magnetic_order": "none"}, "notes_on_the_results": {"notes": ["The same calculation in plain r²SCAN gives 858.15 eV. Part of that difference is the core's own, and alike in all of the element's crystals.", "The remaining notes are on the crystal's structure and ground state.", "The crystal's relaxation began in space group P6_3mc with 10 atoms in the primitive cell, and ended within 0.03 Å of the higher symmetry of space group P6_3/mmc."]}, "run_times": {"this_property": ["HSE06 single point (10 atoms, 162 k-points): 17 s on 16 vCPUs (AMD EPYC).", "r²SCAN DFPT permittivity and Born charges with their ground state (10 atoms, 150 k-points, 150-point k-mesh for the density and further k-points of its own for the field's response): 8 s on 16 vCPUs (AMD EPYC).", "pydefect, image-charge correction: 2 s on 4 vCPUs (AMD EPYC).", "HSE06 ΔSCF core-level binding energy from a ground state and a spin-polarised core-hole run (60 atoms, 3×3×3 k-mesh): 30 min on 32 vCPUs (AMD EPYC).", "r²SCAN+U single point (10 atoms, 162 k-points): 10 s on 4 vCPUs (AMD EPYC).", "r²SCAN single point (10 atoms, 162 k-points): 7 s on 4 vCPUs (AMD EPYC).", "r²SCAN ΔSCF core-level binding energy from a ground state and a spin-polarised core-hole run (60 atoms, 3×3×3 k-mesh): 55 s on 16 vCPUs (AMD EPYC).", "Together these used 16 vCPU-hours."]}}